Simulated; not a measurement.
{"formula": "YAuSi", "space_group": "P-6m2", "property": "electric field gradients and quadrupole couplings", "method": {"name": "r²SCAN", "program": "dft", "known_error": "These runs use's own PAW data, which differ from the ground state's."}, "notes": ["The gradients are for atoms at rest. Vzz is the tensor's principal value of largest size. A coupling is the size of eQVzz/h, for the isotope's tabulated quadrupole moment Q (Stone, IAEA, INDC(NDS)-0833, 2021).", "Spin–orbit coupling is left out, which can move the gradients at and beside Au. In our tests it moved some heavy elements' by next to nothing, and Bi's in Bi₂Se₃ by over half."], "caution": "Some of these results are doubtful; see the notes after them.", "structure": {"cell": {"a": 4.219, "c": 4.044}, "sites": [["Y", "1a", 0, 0, 0], ["Au", "1d", "1/3", "2/3", 0.5], ["Si", "1f", "2/3", "1/3", 0.5]], "relaxed_in": "r²SCAN", "starting_structure": "a calculated one from the Alexandria database"}, "values": {"sites": {"Y": {"Vzz_1e21_V_per_m2": -0.44, "asymmetry": 0.0}, "Au": {"Vzz_1e21_V_per_m2": 26.6, "asymmetry": 0.0, "Vzz_axis": "along c", "isotope": "197Au", "quadrupole_coupling_size_MHz": 351, "highest_NQR_line_MHz": 176}, "Si": {"Vzz_1e21_V_per_m2": -0.29, "asymmetry": 0.0}}}, "ground_state": {"method": "r²SCAN", "program": "dft", "energy_above_hull_meV_per_atom": 8, "magnetic_order": "none"}, "notes_on_the_results": {"notes": ["By Löwdin's projections in the DFT code, Au's d orbitals hold 9.51 electrons, and dxy + dx²−y² − (dxz + dyz)/2 − dz² is −0.08, with z along the axis of Vzz. These counts move charge from anions to cations, so they compare only between sites with like neighbours, and to about 0.03 electron. A positive imbalance makes Vzz more positive, but uneven p orbitals, which aren't counted, often outweigh it.", "The gradient at Au is less sure than the known error says. Those of linear gold(I) were 11 to 38% too small, and those of square-planar gold(III) up to 1.9 mm/s off, most of all where the measured one is near zero.", "At Y and Si, a coarser mesh of k-points may change the gradient by up to a quarter, or by 0.04 × 10²¹ V/m² where it is small.", "The remaining notes are on the crystal's structure and ground state.", "The crystal lies 8 meV per atom above another structure of this formula, a measured one (COD 1510299) in space group P6_3mc."]}, "run_times": {"this_property": ["r²SCAN single point with electric field gradients (3 atoms, 20,412 k-points): 80 s on 4 vCPUs (Intel Xeon).", "r²SCAN single point with electric field gradients on a coarser k-mesh as a check (3 atoms, 7,220 k-points): 33 s on 4 vCPUs (Intel Xeon).", "r²SCAN single point (3 atoms, 4,352 k-points): 22 s on 4 vCPUs (Intel Xeon).", "Together these used 9.0 vCPU-minutes."]}}